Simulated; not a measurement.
{"formula": "Cs2MgSn3Se8", "space_group": "P2_12_12_1", "property": "relaxed structure and ground state", "method": {"name": "revPBE+D3", "program": "dft", "in_general": "The crystal is relaxed with density functional theory in a plane-wave PAW code, using revPBE+D3, with spin. That is revPBE, a GGA functional, with the D3(BJ) correction for dispersion forces. DFT starts from a learned potential's guess (PET-MAD or PET-OMat) where that lies near the starting structure, and from the starting structure too where the guess goes far. A few collinear magnetic orders are tried wherever a moment survives, and the relaxation keeps the starting symmetry unless such an order lowers it. All this is at 0 K, for perfectly ordered crystals, without zero-point energy, spin–orbit coupling or a Hubbard U."}, "structure": {"cell": {"a": 7.886, "b": 12.516, "c": 18.422}, "sites": [["Cs", "4a", 0.2392, 0.1794, 0.1561], ["Cs", "4a", 0.248, 0.8767, 0.0516], ["Mg", "4a", 0.0155, 0.9964, 0.3457], ["Sn", "4a", 0.0009, 0.4838, 0.652], ["Sn", "4a", 0.2305, 0.4222, 0.9841], ["Sn", "4a", 0.2418, 0.4433, 0.3205], ["Se", "4a", 0.014, 0.1228, 0.9532], ["Se", "4a", 0.0192, 0.1177, 0.7396], ["Se", "4a", 0.0294, 0.8755, 0.2324], ["Se", "4a", 0.0398, 0.8679, 0.4548], ["Se", "4a", 0.2347, 0.6269, 0.1592], ["Se", "4a", 0.2363, 0.6243, 0.9543], ["Se", "4a", 0.2508, 0.8603, 0.8509], ["Se", "4a", 0.2538, 0.6457, 0.3512]], "relaxed_in": "revPBE+D3", "starting_structure": "a measured one from the Crystallography Open Database", "before_relaxation": {"space_group": "P2_12_12_1", "cell": {"a": 7.905, "b": 12.766, "c": 18.474}, "sites": [["Cs", "4a", 0.2457, 0.1827, 0.1551], ["Cs", "4a", 0.2492, 0.8699, 0.0535], ["Mg", "4a", 0.0204, 0.9972, 0.3473], ["Sn", "4a", 0.0065, 0.482, 0.6519], ["Sn", "4a", 0.2327, 0.4298, 0.9848], ["Sn", "4a", 0.2371, 0.4483, 0.3198], ["Se", "4a", 0.0085, 0.1151, 0.9523], ["Se", "4a", 0.0126, 0.1069, 0.7389], ["Se", "4a", 0.027, 0.8819, 0.2333], ["Se", "4a", 0.0344, 0.8746, 0.458], ["Se", "4a", 0.2313, 0.6232, 0.1569], ["Se", "4a", 0.2395, 0.6228, 0.9497], ["Se", "4a", 0.2435, 0.8651, 0.8513], ["Se", "4a", 0.2442, 0.6418, 0.3559]]}}, "values": {"volume_Å3_per_atom": 32.47, "density_g_per_cm3": 4.67, "formation_energy_eV_per_atom": -0.708, "band_gap_eV": 1.2, "least_direct_gap_eV": 1.2, "magnetic_order": "none"}, "measured": ["Measured at an unlisted temperature: a = 7.905 Å, b = 12.766 Å and c = 18.474 Å (Morris et al., Chemistry of Materials, 2013; COD 4001811). The relaxed volume is 2.5% smaller. In the measured cell, the relaxed fractional coordinates put every atom within 0.15 Å of its measured place."], "notes_on_the_results": {"notes": ["Relaxed Cs₂MgSn₃Se₈: space group P2_12_12_1, 56 atoms in the primitive cell, 32.47 Å³ per atom, 4.67 g/cm³", "Neighbours: Cs1 has 11 Se at 3.62 to 4.45 Å, 1 Cs at 4.25 Å, 4 Sn at 4.39 to 4.69 Å and 2 Mg at 4.45 and 4.53 Å [1 more Se at 5.10 Å]. Cs2 has 9 Se at 3.63 to 4.04 Å. Mg has 4 Se (1 at 2.56, 1 at 2.57 and 2 at 2.58 Å) [MgSe₄ tetrahedron, angles 96 to 119°]. Sn1, Sn2 and Sn3 have 4 Se at 2.50 to 2.61 Å [SnSe₄ tetrahedron, angles 96 to 118°]. Se1 and Se6 have 2 Sn at 2.58 to 2.61 Å (83 to 99° apart) and 3 Cs at 3.63 to 4.20 Å. Se2 has 2 Sn at 2.57 and 2.61 Å (95° apart) and 3 Cs (1 at 3.87, 1 at 3.92 and 1 at 4.45 Å). Se3 has 1 Sn at 2.50 Å, 1 Mg at 2.58 Å and 3 Cs (1 at 3.75, 1 at 3.84 and 1 at 4.38 Å). Se4 has 1 Sn at 2.51 Å, 1 Mg at 2.58 Å and 3 Cs (1 at 3.82, 1 at 4.02 and 1 at 4.14 Å). Se5 has 1 Sn at 2.51 Å, 1 Mg at 2.56 Å and 1 Cs at 3.70 Å. Se7 has 1 Sn at 2.52 Å, 1 Mg at 2.57 Å and 2 Cs at 3.62 and 3.70 Å. Se8 has 2 Sn at 2.59 and 2.60 Å (84° apart) and 2 Cs at 3.91 and 4.02 Å. The shortest Sn–Sn distance is 3.46 Å and Mg–Sn 3.73 Å.", "Formation energy: −0.708 eV per atom, from bcc Cs (space group Im-3m), hcp Mg (space group P6_3/mmc), white Sn (space group I4_1/amd; revPBE+D3 puts this form 96 meV per atom lower than grey Sn) and trigonal Se (space group P3_121).", "Magnetism: no moments survive from a start with parallel spins.", "Band gap (revPBE+D3): 1.20 eV, direct, at Γ."]}, "run_times": {"this_calculation": ["The learned potential PET-MAD, first guess at the structure, which DFT may not use (56 atoms): 27 s on 4 vCPUs (AMD EPYC).", "revPBE+D3 single point, 2 runs (56 atoms): 78 s (24 k-points) and 1.8 min (6 k-points, spin-polarised) on 16 vCPUs.", "revPBE+D3 relaxation (56 atoms, 6 k-points, 8 steps): 47 s on 16 vCPUs (AMD EPYC).", "revPBE+D3 single point with band energies, 2 runs (56 atoms, 6 k-points): 25 s (bands at 4 k-points) and 81 s (bands at 27 k-points) on 16 vCPUs (AMD EPYC).", "s-dftd3, D3 dispersion energies at several volumes (56 atoms): 1 s on 4 vCPUs (AMD EPYC).", "Together these used 93 vCPU-minutes."]}}